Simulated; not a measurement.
{"formula": "Li3Y(BO3)2", "space_group": "P2_1/c", "property": "infrared spectrum", "method": {"name": "r²SCAN, from the harmonic vibrations at Γ and the Born charges", "program": "dft", "known_error": "In our tests of r²SCAN on 200 measured infrared and Raman lines of 41 crystals, half of the frequencies were within 1.6% and nine in ten within 7%, soft ones worst, but no intensity was compared with a measurement."}, "notes": ["By symmetry, the optical modes are 36Ag + 36Bg, seen in Raman spectra alone; and 35Au + 34Bu, seen in infrared spectra alone.", "Only a few kinds of bond are examined in naming a mode's motion, so it may also stretch others.", "The lines are at their harmonic, transverse frequencies. Stability away from Γ wasn't calculated. Intensities are areas, averaged over directions and for a mole of the formula as it's written. A relative one has the largest as 100, and is null where symmetry forbids the line. Brackets give the direction of the field that is absorbed. Only the main shares of the kinetic energy are given.", "The remaining notes are on the crystal's structure and ground state.", "The gap in r²SCAN is typically 20 to 30% too narrow, by our tests."], "values": {"infrared_active_lines": 69, "strongest_line_cm-1": 1317, "its_intensity_km_per_mol": 1893, "total_intensity_km_per_mol": 8020, "highest_polar_longitudinal_frequency_cm-1": 1429, "lines": [{"frequency_cm-1": 89, "symmetry": "Ag", "relative_intensity": null, "raman_active": true, "kinetic_energy": "Y 51%, O 36%"}, {"frequency_cm-1": 109, "symmetry": "Bg", "relative_intensity": null, "raman_active": true, "kinetic_energy": "Y 78%, O 18%"}, {"frequency_cm-1": 126, "symmetry": "Bu (⊥ b)", "relative_intensity": 0, "raman_active": false, "kinetic_energy": "Y 64%, O 30%"}, {"frequency_cm-1": 127, "symmetry": "Bg", "relative_intensity": null, "raman_active": true, "kinetic_energy": "Y 60%, O 33%"}, {"frequency_cm-1": 128, "symmetry": "Au (∥ b)", "relative_intensity": 0, "raman_active": false, "kinetic_energy": "Y 47%, O 43%"}, {"frequency_cm-1": 142, "symmetry": "Ag", "relative_intensity": null, "raman_active": true, "kinetic_energy": "O 48%, Y 39%"}, {"frequency_cm-1": 147, "symmetry": "Ag", "relative_intensity": null, "raman_active": true, "kinetic_energy": "O 69%", "motion": "shifts BO₃ groups"}, {"frequency_cm-1": 148, "symmetry": "Au (∥ b)", "relative_intensity": 2, "raman_active": false, "kinetic_energy": "O 61%, Y 25%"}, {"frequency_cm-1": 155, "symmetry": "Ag", "relative_intensity": null, "raman_active": true, "kinetic_energy": "O 49%, Y 37%"}, {"frequency_cm-1": 162, "symmetry": "Bg", "relative_intensity": null, "raman_active": true, "kinetic_energy": "O 77%, Li 17%", "motion": "turns BO₃ groups"}, {"frequency_cm-1": 164, "symmetry": "Bu (⊥ b)", "relative_intensity": 0, "raman_active": false, "kinetic_energy": "O 74%"}, {"frequency_cm-1": 172, "symmetry": "Au (∥ b)", "relative_intensity": 0, "raman_active": false, "kinetic_energy": "O 50%, Y 36%"}, {"frequency_cm-1": 173, "symmetry": "Bu (⊥ b)", "relative_intensity": 3, "raman_active": false, "kinetic_energy": "O 63%, Y 16%"}, {"frequency_cm-1": 179, "symmetry": "Bg", "relative_intensity": null, "raman_active": true, "kinetic_energy": "Y 52%, O 40%"}, {"frequency_cm-1": 180, "symmetry": "Ag", "relative_intensity": null, "raman_active": true, "kinetic_energy": "Y 58%, O 31%"}, {"frequency_cm-1": 181, "symmetry": "Au (∥ b)", "relative_intensity": 0, "raman_active": false, "kinetic_energy": "O 71%", "motion": "shifts BO₃ groups"}, {"frequency_cm-1": 187, "symmetry": "Bg", "relative_intensity": null, "raman_active": true, "kinetic_energy": "O 74%"}, {"frequency_cm-1": 194, "symmetry": "Bu (⊥ b)", "relative_intensity": 3, "raman_active": false, "kinetic_energy": "O 51%, Y 24%"}, {"frequency_cm-1": 195, "symmetry": "Au (∥ b)", "relative_intensity": 1, "raman_active": false, "kinetic_energy": "Y 52%, O 33%"}, {"frequency_cm-1": 199, "symmetry": "Ag", "relative_intensity": null, "raman_active": true, "kinetic_energy": "O 63%, Y 24%"}, {"frequency_cm-1": 205, "symmetry": "Bg", "relative_intensity": null, "raman_active": true, "kinetic_energy": "O 69%, Li 15%"}, {"frequency_cm-1": 214, "symmetry": "Ag", "relative_intensity": null, "raman_active": true, "kinetic_energy": "O 58%, Li 23%"}, {"frequency_cm-1": 220, "symmetry": "Au (∥ b)", "relative_intensity": 4, "raman_active": false, "kinetic_energy": "O 75%, Y 16%", "motion": "turns BO₃ groups"}, {"frequency_cm-1": 225, "symmetry": "Bg", "relative_intensity": null, "raman_active": true, "kinetic_energy": "O 74%, Li 16%"}, {"frequency_cm-1": 228, "symmetry": "Bu (⊥ b)", "relative_intensity": 1, "raman_active": false, "kinetic_energy": "O 84%", "motion": "stretches Y–O"}, {"frequency_cm-1": 230, "symmetry": "Ag", "relative_intensity": null, "raman_active": true, "kinetic_energy": "O 78%", "motion": "shifts BO₃ groups"}, {"frequency_cm-1": 231, "symmetry": "Au (∥ b)", "relative_intensity": 0, "raman_active": false, "kinetic_energy": "O 81%", "motion": "shifts BO₃ groups"}, {"frequency_cm-1": 237, "symmetry": "Ag", "relative_intensity": null, "raman_active": true, "kinetic_energy": "O 68%", "motion": "shifts BO₃ groups"}, {"frequency_cm-1": 238, "symmetry": "Bg", "relative_intensity": null, "raman_active": true, "kinetic_energy": "O 59%, Li 15%", "motion": "shifts BO₃ groups"}, {"frequency_cm-1": 239, "symmetry": "Bu (⊥ b)", "relative_intensity": 2, "raman_active": false, "kinetic_energy": "O 69%"}, {"frequency_cm-1": 245, "symmetry": "Au (∥ b)", "relative_intensity": 0, "raman_active": false, "kinetic_energy": "O 57%, Y 20%, Li 17%"}, {"frequency_cm-1": 251, "symmetry": "Bu (⊥ b)", "relative_intensity": 2, "raman_active": false, "kinetic_energy": "O 54%, Li 25%"}, {"frequency_cm-1": 258, "symmetry": "Bg", "relative_intensity": null, "raman_active": true, "kinetic_energy": "O 65%, Li 20%"}, {"frequency_cm-1": 264, "symmetry": "Ag", "relative_intensity": null, "raman_active": true, "kinetic_energy": "O 68%"}, {"frequency_cm-1": 264, "symmetry": "Bu (⊥ b)", "relative_intensity": 0, "raman_active": false, "kinetic_energy": "O 70%, Y 21%", "motion": "stretches Y–O"}, {"frequency_cm-1": 271, "symmetry": "Bu (⊥ b)", "relative_intensity": 6, "raman_active": false, "kinetic_energy": "O 66%"}, {"frequency_cm-1": 276, "symmetry": "Bg", "relative_intensity": null, "raman_active": true, "kinetic_energy": "O 68%, Y 17%", "motion": "stretches Y–O"}, {"frequency_cm-1": 277, "symmetry": "Au (∥ b)", "relative_intensity": 0, "raman_active": false, "kinetic_energy": "O 68%"}, {"frequency_cm-1": 284, "symmetry": "Bg", "relative_intensity": null, "raman_active": true, "kinetic_energy": "O 68%, Y 15%", "motion": "turns BO₃ groups"}, {"frequency_cm-1": 288, "symmetry": "Au (∥ b)", "relative_intensity": 0, "raman_active": false, "kinetic_energy": "Li 66%, O 27%"}, {"frequency_cm-1": 288, "symmetry": "Ag", "relative_intensity": null, "raman_active": true, "kinetic_energy": "O 56%, Li 36%"}, {"frequency_cm-1": 289, "symmetry": "Bg", "relative_intensity": null, "raman_active": true, "kinetic_energy": "O 53%, Li 24%"}, {"frequency_cm-1": 290, "symmetry": "Ag", "relative_intensity": null, "raman_active": true, "kinetic_energy": "O 64%, Li 27%"}, {"frequency_cm-1": 290, "symmetry": "Au (∥ b)", "relative_intensity": 2, "raman_active": false, "kinetic_energy": "O 75%", "motion": "stretches Y–O"}, {"frequency_cm-1": 290, "symmetry": "Bu (⊥ b)", "relative_intensity": 2, "raman_active": false, "kinetic_energy": "O 77%"}, {"frequency_cm-1": 301, "symmetry": "Bu (⊥ b)", "relative_intensity": 4, "raman_active": false, "kinetic_energy": "Li 63%, O 23%"}, {"frequency_cm-1": 303, "symmetry": "Ag", "relative_intensity": null, "raman_active": true, "kinetic_energy": "O 65%, Li 18%", "motion": "stretches Y–O"}, {"frequency_cm-1": 306, "symmetry": "Au (∥ b)", "relative_intensity": 0, "raman_active": false, "kinetic_energy": "O 66%, Li 23%", "motion": "stretches Y–O"}, {"frequency_cm-1": 307, "symmetry": "Bg", "relative_intensity": null, "raman_active": true, "kinetic_energy": "O 76%"}, {"frequency_cm-1": 312, "symmetry": "Bu (⊥ b)", "relative_intensity": 9, "raman_active": false, "kinetic_energy": "O 73%"}, {"frequency_cm-1": 317, "symmetry": "Ag", "relative_intensity": null, "raman_active": true, "kinetic_energy": "O 66%, Li 23%"}, {"frequency_cm-1": 323, "symmetry": "Bg", "relative_intensity": null, "raman_active": true, "kinetic_energy": "O 52%, Li 32%"}, {"frequency_cm-1": 324, "symmetry": "Au (∥ b)", "relative_intensity": 5, "raman_active": false, "kinetic_energy": "O 76%, Li 17%"}, {"frequency_cm-1": 328, "symmetry": "Ag", "relative_intensity": null, "raman_active": true, "kinetic_energy": "Li 50%, O 45%"}, {"frequency_cm-1": 334, "symmetry": "Bg", "relative_intensity": null, "raman_active": true, "kinetic_energy": "Li 63%, O 28%"}, {"frequency_cm-1": 336, "symmetry": "Ag", "relative_intensity": null, "raman_active": true, "kinetic_energy": "O 64%, Li 23%"}, {"frequency_cm-1": 340, "symmetry": "Bu (⊥ b)", "relative_intensity": 11, "raman_active": false, "kinetic_energy": "Li 48%, O 44%"}, {"frequency_cm-1": 341, "symmetry": "Au (∥ b)", "relative_intensity": 2, "raman_active": false, "kinetic_energy": "O 68%, Li 16%"}, {"frequency_cm-1": 344, "symmetry": "Bg", "relative_intensity": null, "raman_active": true, "kinetic_energy": "O 58%, Li 30%"}, {"frequency_cm-1": 355, "symmetry": "Au (∥ b)", "relative_intensity": 6, "raman_active": false, "kinetic_energy": "O 74%, Li 19%", "motion": "turns BO₃ groups"}, {"frequency_cm-1": 358, "symmetry": "Bu (⊥ b)", "relative_intensity": 10, "raman_active": false, "kinetic_energy": "O 53%, Li 37%"}, {"frequency_cm-1": 362, "symmetry": "Au (∥ b)", "relative_intensity": 1, "raman_active": false, "kinetic_energy": "Li 71%, O 23%"}, {"frequency_cm-1": 362, "symmetry": "Ag", "relative_intensity": null, "raman_active": true, "kinetic_energy": "O 64%, Li 28%"}, {"frequency_cm-1": 370, "symmetry": "Bu (⊥ b)", "relative_intensity": 3, "raman_active": false, "kinetic_energy": "O 65%, Li 24%", "motion": "turns BO₃ groups"}, {"frequency_cm-1": 372, "symmetry": "Bg", "relative_intensity": null, "raman_active": true, "kinetic_energy": "O 66%, Li 17%", "motion": "shifts BO₃ groups"}, {"frequency_cm-1": 387, "symmetry": "Bu (⊥ b)", "relative_intensity": 11, "raman_active": false, "kinetic_energy": "Li 68%, O 30%"}, {"frequency_cm-1": 405, "symmetry": "Ag", "relative_intensity": null, "raman_active": true, "kinetic_energy": "Li 80%, O 19%"}, {"frequency_cm-1": 406, "symmetry": "Bg", "relative_intensity": null, "raman_active": true, "kinetic_energy": "Li 79%, O 19%"}, {"frequency_cm-1": 406, "symmetry": "Au (∥ b)", "relative_intensity": 0, "raman_active": false, "kinetic_energy": "Li 67%, O 30%"}, {"frequency_cm-1": 424, "symmetry": "Ag", "relative_intensity": null, "raman_active": true, "kinetic_energy": "Li 67%, O 28%"}, {"frequency_cm-1": 424, "symmetry": "Au (∥ b)", "relative_intensity": 7, "raman_active": false, "kinetic_energy": "Li 75%, O 22%"}, {"frequency_cm-1": 434, "symmetry": "Bu (⊥ b)", "relative_intensity": 7, "raman_active": false, "kinetic_energy": "Li 72%, O 25%"}, {"frequency_cm-1": 438, "symmetry": "Bg", "relative_intensity": null, "raman_active": true, "kinetic_energy": "Li 65%, O 29%"}, {"frequency_cm-1": 441, "symmetry": "Au (∥ b)", "relative_intensity": 0, "raman_active": false, "kinetic_energy": "Li 79%, O 19%"}, {"frequency_cm-1": 444, "symmetry": "Bg", "relative_intensity": null, "raman_active": true, "kinetic_energy": "Li 81%, O 15%"}, {"frequency_cm-1": 455, "symmetry": "Ag", "relative_intensity": null, "raman_active": true, "kinetic_energy": "Li 84%"}, {"frequency_cm-1": 455, "symmetry": "Bu (⊥ b)", "relative_intensity": 15, "raman_active": false, "kinetic_energy": "Li 86%"}, {"frequency_cm-1": 475, "symmetry": "Bu (⊥ b)", "relative_intensity": 17, "raman_active": false, "kinetic_energy": "Li 81%, O 16%"}, {"frequency_cm-1": 480, "symmetry": "Au (∥ b)", "relative_intensity": 5, "raman_active": false, "kinetic_energy": "Li 85%"}, {"frequency_cm-1": 493, "symmetry": "Bg", "relative_intensity": null, "raman_active": true, "kinetic_energy": "Li 79%, O 17%"}, {"frequency_cm-1": 495, "symmetry": "Ag", "relative_intensity": null, "raman_active": true, "kinetic_energy": "Li 77%, O 20%"}, {"frequency_cm-1": 529, "symmetry": "Bg", "relative_intensity": null, "raman_active": true, "kinetic_energy": "Li 79%, O 19%"}, {"frequency_cm-1": 530, "symmetry": "Bu (⊥ b)", "relative_intensity": 8, "raman_active": false, "kinetic_energy": "Li 84%"}, {"frequency_cm-1": 531, "symmetry": "Ag", "relative_intensity": null, "raman_active": true, "kinetic_energy": "Li 78%, O 19%"}, {"frequency_cm-1": 538, "symmetry": "Ag", "relative_intensity": null, "raman_active": true, "kinetic_energy": "Li 77%, O 20%"}, {"frequency_cm-1": 540, "symmetry": "Au (∥ b)", "relative_intensity": 0, "raman_active": false, "kinetic_energy": "Li 77%, O 20%"}, {"frequency_cm-1": 555, "symmetry": "Bu (⊥ b)", "relative_intensity": 4, "raman_active": false, "kinetic_energy": "Li 72%, O 26%"}, {"frequency_cm-1": 558, "symmetry": "Au (∥ b)", "relative_intensity": 1, "raman_active": false, "kinetic_energy": "Li 82%, O 16%"}, {"frequency_cm-1": 560, "symmetry": "Bg", "relative_intensity": null, "raman_active": true, "kinetic_energy": "Li 87%"}, {"frequency_cm-1": 573, "symmetry": "Bu (⊥ b)", "relative_intensity": 1, "raman_active": false, "kinetic_energy": "Li 66%, O 30%"}, {"frequency_cm-1": 582, "symmetry": "Bg", "relative_intensity": null, "raman_active": true, "kinetic_energy": "O 49%, Li 47%"}, {"frequency_cm-1": 584, "symmetry": "Au (∥ b)", "relative_intensity": 7, "raman_active": false, "kinetic_energy": "Li 51%, O 45%"}, {"frequency_cm-1": 584, "symmetry": "Ag", "relative_intensity": null, "raman_active": true, "kinetic_energy": "O 59%, Li 37%"}, {"frequency_cm-1": 593, "symmetry": "Au (∥ b)", "relative_intensity": 0, "raman_active": false, "kinetic_energy": "O 57%, Li 37%"}, {"frequency_cm-1": 596, "symmetry": "Bu (⊥ b)", "relative_intensity": 0, "raman_active": false, "kinetic_energy": "O 84%", "motion": "bends BO₃ groups"}, {"frequency_cm-1": 603, "symmetry": "Ag", "relative_intensity": null, "raman_active": true, "kinetic_energy": "O 54%, Li 43%"}, {"frequency_cm-1": 609, "symmetry": "Bg", "relative_intensity": null, "raman_active": true, "kinetic_energy": "O 74%, Li 23%", "motion": "bends BO₃ groups"}, {"frequency_cm-1": 621, "symmetry": "Bg", "relative_intensity": null, "raman_active": true, "kinetic_energy": "O 74%, Li 19%", "motion": "bends BO₃ groups"}, {"frequency_cm-1": 624, "symmetry": "Au (∥ b)", "relative_intensity": 0, "raman_active": false, "kinetic_energy": "O 82%", "motion": "bends BO₃ groups"}, {"frequency_cm-1": 626, "symmetry": "Ag", "relative_intensity": null, "raman_active": true, "kinetic_energy": "O 75%, Li 19%", "motion": "bends BO₃ groups"}, {"frequency_cm-1": 631, "symmetry": "Bu (⊥ b)", "relative_intensity": 0, "raman_active": false, "kinetic_energy": "O 59%, Li 32%", "motion": "bends BO₃ groups"}, {"frequency_cm-1": 639, "symmetry": "Bu (⊥ b)", "relative_intensity": 2, "raman_active": false, "kinetic_energy": "O 88%", "motion": "bends BO₃ groups"}, {"frequency_cm-1": 644, "symmetry": "Au (∥ b)", "relative_intensity": 2, "raman_active": false, "kinetic_energy": "O 76%", "motion": "bends BO₃ groups"}, {"frequency_cm-1": 647, "symmetry": "Ag", "relative_intensity": null, "raman_active": true, "kinetic_energy": "O 69%, Li 22%", "motion": "bends BO₃ groups"}, {"frequency_cm-1": 650, "symmetry": "Bg", "relative_intensity": null, "raman_active": true, "kinetic_energy": "O 77%", "motion": "bends BO₃ groups"}, {"frequency_cm-1": 666, "symmetry": "Bu (⊥ b)", "relative_intensity": 0, "raman_active": false, "kinetic_energy": "O 85%", "motion": "bends BO₃ groups"}, {"frequency_cm-1": 667, "symmetry": "Bg", "relative_intensity": null, "raman_active": true, "kinetic_energy": "O 83%", "motion": "bends BO₃ groups"}, {"frequency_cm-1": 671, "symmetry": "Au (∥ b)", "relative_intensity": 0, "raman_active": false, "kinetic_energy": "O 83%", "motion": "bends BO₃ groups"}, {"frequency_cm-1": 678, "symmetry": "Ag", "relative_intensity": null, "raman_active": true, "kinetic_energy": "O 84%", "motion": "bends BO₃ groups"}, {"frequency_cm-1": 737, "symmetry": "Ag", "relative_intensity": null, "raman_active": true, "kinetic_energy": "B 77%, O 21%", "motion": "bends BO₃ groups"}, {"frequency_cm-1": 738, "symmetry": "Au (∥ b)", "relative_intensity": 7, "raman_active": false, "kinetic_energy": "B 77%, O 22%", "motion": "bends BO₃ groups"}, {"frequency_cm-1": 745, "symmetry": "Au (∥ b)", "relative_intensity": 9, "raman_active": false, "kinetic_energy": "B 73%, O 24%", "motion": "bends BO₃ groups"}, {"frequency_cm-1": 749, "symmetry": "Bu (⊥ b)", "relative_intensity": 5, "raman_active": false, "kinetic_energy": "B 72%, O 26%", "motion": "bends BO₃ groups"}, {"frequency_cm-1": 758, "symmetry": "Ag", "relative_intensity": null, "raman_active": true, "kinetic_energy": "B 74%, O 25%", "motion": "bends BO₃ groups"}, {"frequency_cm-1": 763, "symmetry": "Bg", "relative_intensity": null, "raman_active": true, "kinetic_energy": "B 74%, O 25%", "motion": "bends BO₃ groups"}, {"frequency_cm-1": 768, "symmetry": "Bu (⊥ b)", "relative_intensity": 2, "raman_active": false, "kinetic_energy": "B 74%, O 24%", "motion": "bends BO₃ groups"}, {"frequency_cm-1": 769, "symmetry": "Bg", "relative_intensity": null, "raman_active": true, "kinetic_energy": "B 73%, O 26%", "motion": "bends BO₃ groups"}, {"frequency_cm-1": 919, "symmetry": "Bu (⊥ b)", "relative_intensity": 0, "raman_active": false, "kinetic_energy": "O 99%", "motion": "stretches B–O symmetrically"}, {"frequency_cm-1": 921, "symmetry": "Bg", "relative_intensity": null, "raman_active": true, "kinetic_energy": "O 98%", "motion": "stretches B–O symmetrically"}, {"frequency_cm-1": 925, "symmetry": "Ag", "relative_intensity": null, "raman_active": true, "kinetic_energy": "O 98%", "motion": "stretches B–O symmetrically"}, {"frequency_cm-1": 928, "symmetry": "Au (∥ b)", "relative_intensity": 0, "raman_active": false, "kinetic_energy": "O 98%", "motion": "stretches B–O symmetrically"}, {"frequency_cm-1": 957, "symmetry": "Au (∥ b)", "relative_intensity": 0, "raman_active": false, "kinetic_energy": "O 98%", "motion": "stretches B–O symmetrically"}, {"frequency_cm-1": 959, "symmetry": "Bu (⊥ b)", "relative_intensity": 0, "raman_active": false, "kinetic_energy": "O 99%", "motion": "stretches B–O symmetrically"}, {"frequency_cm-1": 960, "symmetry": "Bg", "relative_intensity": null, "raman_active": true, "kinetic_energy": "O 98%", "motion": "stretches B–O symmetrically"}, {"frequency_cm-1": 963, "symmetry": "Ag", "relative_intensity": null, "raman_active": true, "kinetic_energy": "O 98%", "motion": "stretches B–O symmetrically"}, {"frequency_cm-1": 1191, "symmetry": "Ag", "relative_intensity": null, "raman_active": true, "kinetic_energy": "B 73%, O 26%", "motion": "stretches B–O antisymmetrically"}, {"frequency_cm-1": 1202, "symmetry": "Au (∥ b)", "relative_intensity": 6, "raman_active": false, "kinetic_energy": "B 72%, O 27%", "motion": "stretches B–O antisymmetrically"}, {"frequency_cm-1": 1207, "symmetry": "Bu (⊥ b)", "relative_intensity": 44, "raman_active": false, "kinetic_energy": "B 73%, O 26%", "motion": "stretches B–O antisymmetrically"}, {"frequency_cm-1": 1218, "symmetry": "Bg", "relative_intensity": null, "raman_active": true, "kinetic_energy": "B 72%, O 27%", "motion": "stretches B–O antisymmetrically"}, {"frequency_cm-1": 1242, "symmetry": "Bu (⊥ b)", "relative_intensity": 40, "raman_active": false, "kinetic_energy": "B 73%, O 27%", "motion": "stretches B–O antisymmetrically"}, {"frequency_cm-1": 1255, "symmetry": "Ag", "relative_intensity": null, "raman_active": true, "kinetic_energy": "B 73%, O 27%", "motion": "stretches B–O antisymmetrically"}, {"frequency_cm-1": 1280, "symmetry": "Au (∥ b)", "relative_intensity": 0, "raman_active": false, "kinetic_energy": "B 72%, O 28%", "motion": "stretches B–O antisymmetrically"}, {"frequency_cm-1": 1281, "symmetry": "Ag", "relative_intensity": null, "raman_active": true, "kinetic_energy": "B 75%, O 25%", "motion": "stretches B–O antisymmetrically"}, {"frequency_cm-1": 1294, "symmetry": "Au (∥ b)", "relative_intensity": 0, "raman_active": false, "kinetic_energy": "B 75%, O 25%", "motion": "stretches B–O antisymmetrically"}, {"frequency_cm-1": 1303, "symmetry": "Bg", "relative_intensity": null, "raman_active": true, "kinetic_energy": "B 74%, O 26%", "motion": "stretches B–O antisymmetrically"}, {"frequency_cm-1": 1317, "symmetry": "Bu (⊥ b)", "relative_intensity": 100, "raman_active": false, "kinetic_energy": "B 76%, O 24%", "motion": "stretches B–O antisymmetrically"}, {"frequency_cm-1": 1318, "symmetry": "Bg", "relative_intensity": null, "raman_active": true, "kinetic_energy": "B 71%, O 29%", "motion": "stretches B–O antisymmetrically"}, {"frequency_cm-1": 1348, "symmetry": "Ag", "relative_intensity": null, "raman_active": true, "kinetic_energy": "B 74%, O 25%", "motion": "stretches B–O antisymmetrically"}, {"frequency_cm-1": 1362, "symmetry": "Au (∥ b)", "relative_intensity": 31, "raman_active": false, "kinetic_energy": "B 74%, O 26%", "motion": "stretches B–O antisymmetrically"}, {"frequency_cm-1": 1384, "symmetry": "Bu (⊥ b)", "relative_intensity": 0, "raman_active": false, "kinetic_energy": "B 74%, O 26%", "motion": "stretches B–O antisymmetrically"}, {"frequency_cm-1": 1389, "symmetry": "Bg", "relative_intensity": null, "raman_active": true, "kinetic_energy": "B 73%, O 27%", "motion": "stretches B–O antisymmetrically"}]}, "structure": {"cell": {"a": 8.618, "b": 6.38, "c": 9.989, "beta": 116.78}, "sites": [["Li", "4e", 0.1027, 0.2452, 0.4791], ["Li", "4e", 0.2065, 0.56, 0.1666], ["Li", "4e", 0.3356, 0.7209, 0.5403], ["Y", "4e", 0.3186, 0.0268, 0.3008], ["B", "4e", 0.0401, 0.6621, 0.8208], ["B", "4e", 0.4457, 0.1708, 0.1075], ["O", "4e", 0.0927, 0.7084, 0.7119], ["O", "4e", 0.121, 0.2107, 0.6921], ["O", "4e", 0.1629, 0.5573, 0.9467], ["O", "4e", 0.2941, 0.0612, 0.0604], ["O", "4e", 0.4431, 0.6781, 0.2405], ["O", "4e", 0.4889, 0.2123, 0.5142]], "relaxed_in": "r²SCAN", "starting_structure": "a calculated one from the Materials Cloud three-dimensional crystals database, as copied in the data set Massive Atomic Diversity"}, "ground_state": {"method": "r²SCAN", "program": "dft", "energy_above_hull_meV_per_atom": 0, "magnetic_order": "none"}, "notes_on_the_results": {"notes": ["The Born charges, as means over directions and each element's atoms, are 1.03 for Li, 3.55 for Y, 1.93 for B and −1.75 for O. A line's dipole needn't follow from the mean Born charges, since their principal values run from 0.64 to 3.06 for B and from −2.98 to −1.01 for O."]}, "run_times": {"this_property": ["r²SCAN DFPT Γ-point phonons, permittivity and Born charges with their ground state (48 atoms, 24 k-points, further k-points of its own for the field's response): 2.8 min on 16 vCPUs (Intel Xeon)."]}}